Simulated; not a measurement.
{"step": "Rh(cyclo[CCHCHCHCH])(CH2CHCHCH2)* → Rh(CH2CHCHCH2)* + cyclo[CCHCHCHCH]*", "face": "Rh(100)", "about": "Part of a network of reactions for the thermal atomic layer deposition of Rh on itself. The slab was cut from the crystal at rev-vdW-DF2's lattice (a = 3.811 Å), and is 7.6 Å thick, with its lowest 60% of atoms held. In rev-vdW-DF2 its surface energy is 14% above that of the lowest face that was tried, (111). In rev-vdW-DF2's tests of this slab with Cl, CO and an adatom, a finer k-mesh than the energies' moved an energy of adsorption by up to 0.01 eV (0.6%), a wider cell (where the site was the same) by 0.007 eV (0.4%), and more held layers by 0.02 eV (1.1%), where the percentages are of those energies' mean size.", "method": "Plane-wave PAW DFT in our DFT code. rev-vdW-DF2 made the structures and vibrations, from starts that learned potentials proposed, and r²SCAN+rVV10, optB88-vdW and RPBE are single points on those structures. optB88-vdW is close kin to rev-vdW-DF2, so their agreement shows little, and RPBE has no dispersion, so it binds large fragments too weakly. A star marks what is adsorbed. Each fragment is alone in its cell on a clean face, where a film that grows is crowded and rough. Energies are electronic, with no zero-point energy unless they say so. The slab is Rh125, with its lowest 75 atoms held, in a cell of 1.82 nm² by 25 Å, with a dipole correction. Its k-mesh is 2×2 shifted for structures and 3×3 shifted for energies, which are extrapolated from a Gaussian smearing of 0.2 eV. Each energy had a search for lower electronic states. rev-vdW-DF2's also tested for a magnet, and the other methods have spin only where it found one. Wavenumbers are with the slab held still, so by the reduced mass the stretch of a bond to one of its atoms is too low, by up to about half where that atom is much the lighter. Reactants and products are each at their lowest found, and apart, from runs that aren't among those timed here. Atoms count as bonded within 1.22 times the sum of their covalent radii plus 0.1 Å, and hollows of different stacking aren't told apart.", "search": "The learned potential PET-MAD began 32 scans, and refined the lowest, which it also tried at 24 other places. Another learned potential climbed from 32 copies of the lowest tops. DFT tried 3 of the lowest paths, and a lower one may exist. Moves between sites and conformers are taken to be faster than the step. One calculator jumped between all these structures, which is the likely cause of any warning on its trajectory's energy.", "known_errors": ["Against 15 barriers of small molecules on Ru, Rh, Ir and NiAl, derived from measurements (three are those of functionals that match molecular beams, one of them RPBE), the mean absolute error was 0.41 eV (46% of the mean size) in rev-vdW-DF2, 0.50 (55%) in r²SCAN+rVV10, 0.35 (39%) in optB88-vdW and 0.16 (18%) in RPBE. On average rev-vdW-DF2 put the 7 from the gas 0.56 eV (77%) too low, the 5 splittings on the surface 0.29 eV (31%) too low and the 3 recombinations 0.28 eV (22%) too high. In rev-vdW-DF2, 29 differences between them of over 0.2 eV (0.87 on average) were 58% off, and 86% had the right sign. So rev-vdW-DF2 missed our pass mark (0.2 eV and 25%, with differences under 50% off and 85% right in sign). RPBE met it. Trends between faces are barely tested. No measured case had a halogen, a precursor or a large ligand, or was on Mo or a silicide.", "In all 26 whole reactions that were checked against tabulated enthalpies (of metal halides, carbonyls and RuO₄), all four methods put the way from the gaseous precursor to the film too far uphill, by a mean 1.6 to 1.9 eV a molecule (47% to 57% of the mean size). Their spread doesn't show this error, and how it's shared among the steps is unknown.", "A random 162 steps were searched again on PET-MAD alone, about three times as hard and from another seed. In rev-vdW-DF2 its top was over 0.1 eV lower (about 14% of a typical barrier) in 24, and that much higher in 11. Only 10 of the lower ones were converged saddles that lead to the products, and those were at most 0.5 eV lower.", "As a test of the program alone, VASP made r²SCAN+rVV10 single points on the same structures for 1099 steps of smaller fragments without spin. Its barriers differed from our DFT code's by a mean 0.004 eV (0.6% of their mean size), and by at most 0.03."], "outcome": "The top is a saddle that was converged on DFT's forces, with a negative curvature along its mode. DFT relaxations from its two sides gave the structures before and after it. Those could stop at 0.05 eV/Å, so either may be a shelf and no true minimum.", "top_above_the_reactants_eV": {"rev-vdW-DF2": 0.82, "r²SCAN+rVV10": 0.81, "optB88-vdW": 0.83, "RPBE": 0.79, "range": "0.04 eV, 5% of their mean size (0.02 eV without RPBE)"}, "reaction_energy_eV": {"rev-vdW-DF2": 0.72, "r²SCAN+rVV10": 0.73, "optB88-vdW": 0.68, "RPBE": 0.62, "range": "0.11 eV, 16% of their mean size (0.05 eV without RPBE)", "signs": "agree"}, "rates": {"about": "By transition-state theory, at kT/h over the highest in free energy of the top and the two sides, with no tunnelling, diffusion or count of equivalent paths. Where two fragments meet, a constant is per site, and is to be multiplied by both coverages. The adsorbate's atoms vibrate harmonically on a rigid slab, with imaginary modes and those under 50 cm⁻¹ raised to that, which understates the entropy of what is loosely bound.", "°C": [200, 300, 400], "forward": {"rev-vdW-DF2_zero_point_change_to_the_top_eV": -0.02, "rev-vdW-DF2_prefactor_over_the_top_at_300_°C_per_s": "2.5e+12", "log10_rate_constant_per_s": {"rev-vdW-DF2": [3.9, 5.4, 6.5], "r²SCAN+rVV10": [4.0, 5.5, 6.5], "optB88-vdW": [3.8, 5.3, 6.4], "RPBE": [4.2, 5.7, 6.7], "range": [0.4, 0.4, 0.3], "range_without_RPBE": [0.2, 0.2, 0.1]}}, "backward": {"rev-vdW-DF2_zero_point_change_to_the_top_eV": -0.02, "rev-vdW-DF2_prefactor_over_the_top_at_300_°C_per_s": "3.0e+12", "log10_rate_constant_per_s": {"rev-vdW-DF2": [11.7, 11.8, 11.9], "r²SCAN+rVV10": [11.8, 11.9, 12.0], "optB88-vdW": [11.1, 11.4, 11.5], "RPBE": [10.9, 11.2, 11.4], "range": [0.9, 0.7, 0.6], "range_without_RPBE": [0.7, 0.5, 0.5]}}}, "in_rev-vdW-DF2": {"apart": {"Rh(cyclo[CCHCHCHCH])(CH2CHCHCH2)*": "Rh to 4 Rh; C to 1 Rh (×7)", "Rh(CH2CHCHCH2)*": "Rh to 4 Rh; C to 1 Rh (×2)", "cyclo[CCHCHCHCH]*": "C to 1 Rh (×5)"}, "along_the_path": {"before": {"eV_against_the_top_on_the_structures_mesh": -0.79, "parting_Rh1–C12_Å": 2.08, "bonded": "Rh to 4 Rh; C to 1 Rh (×6); C to 2 Rh"}, "top": {"eV_against_the_top_on_the_structures_mesh": 0.0, "parting_Rh1–C12_Å": 2.96, "bonded": "Rh to 4 Rh; C to 1 Rh (×5); C to 2 Rh (×2)"}, "after": {"eV_against_the_top_on_the_structures_mesh": -0.01, "parting_Rh1–C12_Å": 3.1, "bonded": "Rh to 4 Rh; C to 1 Rh (×5); C to 2 Rh (×2)"}}, "at_the_top": {"bonds_to_the_slab_Å": {"Rh1–Rh(s)": [2.53, 2.53, 2.61, 2.63], "C2–Rh(s)": [2.1], "C5–Rh(s)": [2.19], "C12–Rh(s)": [1.97, 2.32], "C13–Rh(s)": [2.1], "C15–Rh(s)": [2.31], "C17–Rh(s)": [2.12], "C19–Rh(s)": [2.27, 2.43]}, "own_bonds_Å": {"C2–C5": 1.46, "Rh1–C7": 2.16, "C5–C7": 1.46, "Rh1–C9": 2.1, "C7–C9": 1.42, "C12–C13": 1.45, "C13–C15": 1.44, "C15–C17": 1.47, "C12–C19": 1.49, "C17–C19": 1.48}, "bader_charge_e": -0.36, "bader_charges_e": {"Rh1": 0.14, "C2": -0.12, "C5": -0.07, "C7": -0.07, "C9": -0.12, "C12": -0.2, "C13": -0.09, "C15": -0.08, "C17": -0.09, "C19": -0.15}, "work_function_eV": {"clean": 5.37, "with_it": 4.54}, "d_band_centre_of_the_bonded_atoms_when_clean_eV": -1.69, "largest_move_of_a_slab_atom_Å": 0.25, "wavenumbers_cm-1": "45i 53 71 110 127 136 150 176 190 265 282 321 329 402 407 430 479 485 514 560 621 689 702 741 752 767 811 815 855 868 894 905 911 950 950 988 990 1030 1101 1102 1164 1169 1192 1237 1258 1292 1318 1376 1398 1459 2908 2936 2945 2988 3001 3009 3047 3085 3089 3103", "structure_Å": "Rh1 0.00 0.00 1.77; C2 1.79 3.81 2.06; H3 2.77 4.28 2.26; H4 0.97 4.35 2.56; C5 1.77 2.36 2.22; H6 2.75 1.89 2.42; C7 0.64 1.73 2.90; H8 -0.25 2.37 3.01; C9 0.73 0.54 3.66; H10 1.70 0.06 3.81; H11 -0.02 0.34 4.44; C12 -1.85 -2.31 1.64; C13 -1.18 -3.47 2.19; H14 -0.15 -3.53 2.55; C15 -2.18 -4.50 2.29; H16 -2.02 -5.49 2.70; C17 -3.51 -3.91 2.12; H18 -4.37 -4.29 2.69; C19 -3.32 -2.48 1.81; H20 -3.91 -1.73 2.36; Rh(s) 1.35 -1.26 0.04; Rh(s) 1.44 1.52 0.21; Rh(s) -1.40 -1.23 0.06; Rh(s) -1.37 1.43 0.04; Rh(s) 1.36 4.15 0.03; Rh(s) -1.35 -4.04 0.18; Rh(s) -4.08 -4.00 0.08; Rh(s) -4.06 -1.28 0.03"}}, "notes": ["Whatever has over nine atoms other than H is in a wider cell than the rest. Each energy is taken against its own cell's clean slab."], "doubts": ["Some of these results are doubtful; see the notes after them."], "notes_on_the_results": {"doubts": ["Rh(cyclo[CCHCHCHCH])(CH2CHCHCH2)* has a ring that lies on the slab, and holds its Rh by only one carbon, so it's well on the way to splitting."]}, "run_times": ["a search for a fragment's poses with the learned potential PET-MAD (145 atoms): 1,493 s on 16 vCPUs (AMD EPYC).", "a search for a step's saddles with the learned potential PET-MAD (145 atoms): 4,382 s on 16 vCPUs (Intel Xeon).", "rev-vdW-DF2 search for a saddle and its ends in our DFT code, with the learned potential PET-MAD choosing the steps, 2 runs (145 atoms): 1,371 to 1,603 s each on 16 vCPUs (AMD EPYC).", "rev-vdW-DF2 relaxation of a slab in our DFT code (125 atoms): 209 s on 16 vCPUs (Intel Xeon).", "a run of our DFT code that needed more memory, 2 runs (125 to 145 atoms): 327 to 912 s each on 16 vCPUs (Intel Xeon).", "rev-vdW-DF2 single point on a slab in our DFT code, with a search for lower electronic states, 2 runs (125 to 145 atoms): 546 to 1,073 s each on 32 vCPUs (Intel Xeon).", "r²SCAN+rVV10 single point on a slab in our DFT code, with a search for lower electronic states, 2 runs (125 to 145 atoms): 561 to 659 s each on 16 vCPUs (Intel Xeon).", "optB88-vdW single point on a slab in our DFT code, with a search for lower electronic states, 2 runs (125 to 145 atoms): 151 to 375 s each on 16 vCPUs (AMD EPYC, Intel Xeon).", "RPBE single point on a slab in our DFT code, with a search for lower electronic states, 2 runs (125 to 145 atoms): 285 to 352 s each on 16 vCPUs (Intel Xeon).", "rev-vdW-DF2 single point on a slab in our DFT code, with a search for lower electronic states (125 atoms): 210 s on 16 vCPUs (Intel Xeon).", "searches for saddles and their ends with a learned potential, and not DFT (145 atoms): 24 s on one shared H100.", "rev-vdW-DF2 force constants of an adsorbate by finite differences in our DFT code, 4 runs (145 atoms): 1,448 to 3,120 s each on 16 vCPUs (AMD EPYC, Intel Xeon)."]}